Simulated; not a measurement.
{"formula": "PbCd2F6", "space_group": "C2/m", "property": "relaxed structure and formation energy", "method": {"name": "r²SCAN", "program": "dft", "known_error": "On oxides and halides in our tests, it missed measured formation enthalpies by 0.07 eV per atom and volumes by 1% on average. Its competing phases and elements may have used any of our builds. Put on one zero, their energies agreed within 0.13 meV per atom in nine of ten, but about one magnetic run in fifty ended in another state."}, "notes": ["A learned potential took the relaxation's first steps, and DFT finished it. No distortion of lower symmetry was looked for, except any that an order of spins or orbitals brings, so the crystal may be unstable against one.", "The values with spin–orbit coupling rest on a further run, with no atom moved. All the others leave it out. In our tests on four compounds of Pb, formation energies lay 0.12 eV per atom below measured enthalpies on average without the coupling, and 0.03 below with it.", "The hull is built from a list of measured and predicted phases of these elements, in the same method. Most of those were relaxed by a learned potential and then loosely by DFT, which in a few left the potential's cell as it was.", "Without spin–orbit coupling, which lowers free atoms of Tl, Pb, Bi and Po, the cohesive energy is too high.", "A label such as F1 counts that element's sites, in the structure's order.", "The formation energy is relative to fcc Pb, hcp Cd and F₂ molecules.", "Without spin–orbit coupling, the gap in r²SCAN of a halide of Tl or Pb is typically about 10% too narrow."], "structure": {"cell": {"a": 11.454, "b": 4.214, "c": 7.635, "beta": 121.12}, "sites": [["Pb", "2a", 0, 0, 0], ["Cd", "4i", 0.1774, 0, 0.6128], ["F", "4i", 0.0166, 0, 0.6901], ["F", "4i", 0.2569, 0, 0.3849], ["F", "4i", 0.359, 0, 0.9157]], "relaxed_in": "r²SCAN", "before_relaxation": {"source": "a calculated one from the Alexandria database", "space_group": "C2/m", "cell": {"a": 11.662, "b": 4.275, "c": 7.737, "beta": 121.03}, "sites": [["Pb", "2a", 0, 0, 0], ["Cd", "4i", 0.177, 0, 0.6134], ["F", "4i", 0.0165, 0, 0.6911], ["F", "4i", 0.2583, 0, 0.3853], ["F", "4i", 0.3601, 0, 0.9144]]}}, "values": {"formation_energy_eV_per_atom": -2.449, "energy_above_hull_meV_per_atom": 66, "cohesive_energy_eV_per_atom": 3.59, "band_gap_eV": 3.57, "gap_is_direct": false, "least_direct_gap_eV": 4.56, "density_g_per_cm3": 5.75, "volume_Å3_per_atom": 17.53, "magnetic_order": "none", "formation_energy_with_spin_orbit_eV_per_atom": -2.404, "band_gap_with_spin_orbit_eV": 3.48, "least_direct_gap_with_spin_orbit_eV": 4.46, "dimensions_of_bonding": 3, "is_polar": false, "nearest_neighbours_Å": {"Cd–F": 2.17, "Pb–F": 2.47}, "neighbours": {"Pb": "8 F (2 at 2.47, 4 at 2.53 and 2 at 2.89 Å)", "Cd": "6 F at 2.17 to 2.34 Å", "F1": "2 Cd at 2.21 and 2.23 Å (104° apart) and 1 Pb at 2.47 Å", "F2": "3 Cd (2 at 2.23 and 1 at 2.34 Å) and 1 Pb at 2.89 Å", "F3": "1 Cd at 2.17 Å and 2 Pb at 2.53 Å"}, "shortest_distances_of_other_pairs_Å": {"Cd–Cd": 3.5, "Pb–Cd": 3.94}, "lowest_mixture_of_other_formulas": [{"formula": "CdF2", "space_group": "Fm-3m", "share_of_atoms": 0.667, "formation_energy_eV_per_atom": -2.495, "structure_is_from": "the Materials Project"}, {"formula": "PbF2", "space_group": "Fm-3m", "share_of_atoms": 0.333, "formation_energy_eV_per_atom": -2.557, "structure_is_from": "the Materials Project"}], "energy_above_that_mixture_meV_per_atom": 66}, "notes_on_the_results": {"notes": ["Through its 8 F, Pb shares edges with 2 Pb and 6 Cd, and corners with 2 Cd. Through its 6 F, Cd shares edges with 3 Pb and 3 Cd, and corners with 1 Pb and 2 Cd (Cd–F–Cd 141°).", "Another structure of this formula, one from Alexandria in space group P-31m, lies 5 meV per atom below the crystal, which counts as a tie, and its volume is about 4% smaller.", "No moments survive from a start with parallel spins.", "The band gap is indirect, from the zone-boundary point k = (0.5, 0.5, −0.5) to the zone-boundary point k = (0, 0, 0.5). The least direct gap lies at the zone-boundary point k = (0, 0, 0.5). Here k is in the reciprocal axes of the conventional cell."]}, "run_times": {"relaxation_and_ground_state": ["The learned potential PET-MAD, first guess at the structure, which DFT may not use (9 atoms): 14 s on 4 vCPUs (AMD EPYC).", "r²SCAN single point, 3 runs (9 atoms): from 9 s (45 k-points) to 21 s (240 k-points) on 4 vCPUs (Intel Xeon), summing to 44 s.", "r²SCAN relaxation (9 atoms, 60 k-points, 4 steps): 11 s on 4 vCPUs (Intel Xeon).", "r²SCAN single point with band energies, 2 runs (9 atoms, 60 k-points): 9 s (bands at 13 k-points) and 21 s (bands at 108 k-points) on 4 vCPUs (Intel Xeon).", "r²SCAN+SOC single point with band energies (9 atoms, 45 k-points, bands at 12 k-points): 10 s on 16 vCPUs (Intel Xeon).", "Together these used 9.3 vCPU-minutes."]}}